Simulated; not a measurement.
{"formula": "FeNi4", "space_group": "Immm", "property": "magnetic ground state among collinear orders", "method": {"name": "r²SCAN", "program": "dft", "known_error": "On metals of V to Ni other than oxides and halides in our tests, it told rightly whether a magnet has a net moment or is an antiferromagnet in 82 of 96, made strong magnets' net moments 14% too large on average, and gave moments to 13 of 22 that have no magnetic order. Its competing phases and elements may have used one too. Put on one zero, their energies agreed within 0.13 meV per atom in nine of ten, but about one magnetic run in fifty ended in another state."}, "notes": ["The moments are spins alone, and a site's is that within a sphere whose radius is about 0.4 of its atom's shortest bond.", "A label such as Ni1 counts that element's sites, in the structure's order.", "Moments that are too large can reverse the polarisation's sign, as they do in iron.", "Another structure of this formula, one from Alexandria in space group I4/m, lies 8 meV per atom below the crystal.", "r²SCAN puts the magnetic metals Cr, Fe and Co too low in energy beside many of their compounds, so one that has been made can seem unstable, most of all where that element is among its competing phases.", "In our tests r²SCAN made most magnetic metals' net moments too large, a few by over half. A weak moment can be several times too large, and even a large one may not be real."], "caution": "Some of these results are doubtful; see the notes after them.", "structure": {"cell": {"a": 2.477, "b": 3.497, "c": 12.428}, "sites": [["Fe", "2a", 0, 0, 0], ["Ni", "4i", 0, 0, 0.2015], ["Ni", "4i", 0, 0, 0.3988]], "relaxed_in": "r²SCAN", "starting_structure": "a calculated one from the Alexandria database"}, "values": {"magnetic_order": "ferromagnetic", "kind_of_order_is_decided_in_this_method": true, "net_moment_μB_per_formula_unit": 5.81, "magnetisation_T": 1.26, "site_moments_μB": {"Fe": 3.03, "Ni1": 0.8, "Ni2": 0.78}, "spin_polarisation_at_fermi_level_percent": -70, "list_of_orders": [{"order": "parallel spins", "energy_meV_per_magnetic_atom": 0}, {"order": "spins opposed in none of the Fe–Fe pairs at 2.48 Å, none at 3.50 Å and half at 6.57 Å", "energy_meV_per_magnetic_atom": 22}, {"order": "spins opposed in none of the Fe–Fe pairs at 2.48 Å, none at 3.50 Å and all at 6.57 Å", "energy_meV_per_magnetic_atom": 47}, {"order": "spins opposed in half of the Fe–Fe pairs at 2.48 Å, none at 3.50 Å and 3/4 at 6.57 Å", "energy_meV_per_magnetic_atom": 82}, {"order": "spins opposed in all of the Fe–Fe pairs at 2.48 Å, none at 3.50 Å and half at 6.57 Å", "energy_meV_per_magnetic_atom": 112}]}, "measured": ["Measured on Ni0.8Fe0.2 (alloy, Fm-3m): saturation magnetisation 1 T (Brillouin light scattering).", "Measured on Ni80Fe20 (cubic, Fm-3m): saturation magnetisation 1 T (298 K).", "Measured on Ni80Fe20 (Fm-3m): saturation magnetisation 1.06 T.", "Measured on Ni0.8Fe0.2 (alloy, Fm-3m): saturation moment per atom 1 μB.", "Measured on Fe0.2Ni0.8 (alloy, Fm-3m): saturation moment per atom 1.04 μB."], "ground_state": {"method": "r²SCAN", "program": "dft", "energy_above_hull_meV_per_atom": 52}, "notes_on_the_results": {"notes": ["By their coarse meshes of k-points, the list's energies can be several meV off.", "The polarisation is averaged over about 0.1 eV, and is negative since it favours the minority spin.", "This is the lowest state found from ten collinear starts. The list's distances and energies, per Fe or Ni atom, are from rougher runs with fewer k-points, on the structure relaxed from parallel spins. With the two compared states relaxed and with the full k-points, the best other state of short period lies 47 meV per Fe or Ni atom higher. An order that turns over less often, as with two layers up and two down, lies closer to parallel spins, at +22 meV per Fe or Ni atom in the rougher runs, but isn't counted as the best other state. The list leaves out further states, from +95 up."]}}